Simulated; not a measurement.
{"formula": "Na2Cu2ZrS4", "space_group": "C2/m", "property": "point defect", "of": {"defect": "Cu on Zr's site"}, "method": {"name": "r²SCAN supercell at one k-point, searched from several starting structures in PBEsol, corrected for its size, and set against HSE06's band edges", "program": "VASP 6.6.1, with our DFT code for the band edges and the permittivity, and pydefect 0.10.1 for the correction"}, "notes": ["Each charge's spin was chosen at a k-point that splits degenerate levels, and in PBEsol unless another came close there, so a higher one may be the true one. Only the nearest neighbours are listed, so longer bonds may be left out.", "The remaining notes are on the crystal's structure and ground state.", "r²SCAN puts Cu's and Ag's filled d levels too high, so such a compound's gap is typically 0.6 to 1.1 eV too narrow, and can close."], "caution": "Some of these results are doubtful; see the notes after them.", "values": {"host_band_gap_eV": 0.73, "stable_charges": null, "transition_levels": [{"charges": "0/-1", "above_valence_band_eV": null, "below_conduction_band_eV": null}, {"charges": "-1/-2", "above_valence_band_eV": null, "below_conduction_band_eV": null}, {"charges": "-2/-3", "above_valence_band_eV": null, "below_conduction_band_eV": null}], "formation_energy_with_fermi_level_at_valence_band_top_eV": {"0": null, "-1": 2.51, "-2": null, "-3": 2.93}, "formation_energy_with_fermi_level_in_mid_gap_eV": null, "growth_for_these_energies": {"favours_the_defect": "most", "chemical_potentials_from_elements_at_0_K_eV": {"Cu": -0.07, "Zr": -4.75}, "in_equilibrium_with": ["solid NaCu₅S₃ from our own calculations", "solid Na₂ZrS₃ from the Materials Project", "solid NaCu₂S₂ from Alexandria"]}, "opposite_growth": {"chemical_potentials_from_elements_at_0_K_eV": {"Cu": 0.0, "Zr": -4.45}, "in_equilibrium_with": ["elemental Cu", "solid NaCu₅S₃ from our own calculations", "solid NaCuZrS₃ from the Materials Project"], "adds_to_formation_energy_eV": 0.23}, "unpaired_electrons": {"-1": null, "-2": 1, "-3": 0}}, "structure": {"cell": {"a": 13.676, "b": 3.728, "c": 7.068, "beta": 112.45}, "sites": [["Na", "4i", 0.138, 0, 0.5591], ["Cu", "4i", 0.32, 0, 0.0116], ["Zr", "2a", 0, 0, 0], ["S", "4i", 0.2045, 0, 0.2008], ["S", "4i", 0.4891, 0, 0.2469]], "relaxed_in": "r²SCAN", "starting_structure": "a calculated one from the Materials Project"}, "ground_state": {"method": "r²SCAN", "program": "our DFT code", "energy_above_hull_meV_per_atom": 1, "magnetic_order": "none"}, "notes_on_the_results": {"notes": ["Charges from −1 to −3 were calculated, in a supercell of 54 atoms whose images lie 9.5 Å apart. There, at one mean-value k-point, away from Γ, VASP relaxed eleven defect structures with PBEsol, and then, with r²SCAN, the best at each charge that the defect held. A relaxation stops, often at its first step in the second functional, once it is predicted to gain under 4 meV more in the first or 8 meV in the second, and that gain is counted. One that runs out of steps may have up to 50 meV left. The size correction (after Kumagai and Oba) uses a static permittivity of 12 to 33 by axis, from our DFT code's perturbation theory with r²SCAN. That functional gives this crystal a direct gap of only 0.11 eV, so the permittivity is a rough one, from a coarse k-mesh that avoids the points of high symmetry.", "Aligned by the mean electrostatic potential, HSE06's valence-band top lies 0.56 eV below r²SCAN's, and its conduction-band bottom 0.06 eV above r²SCAN's, whose gap is 0.11 eV with the supercell's settings. Unless it is said below, a deep level stays put while those edges move, so its depth changes by that edge's shift.", "The level (0/−1) isn't settled: at a charge of 0, its hole might trap itself in so polar a crystal, and no distortion that would trap it was calculated. It isn't known whether the defect can turn positive. At a charge of −1 and −2 the hole has a wide orbital made of the band's own states, so that hole's energy is counted from the valence-band top, and moves with it from r²SCAN to HSE06.", "At a charge of −3, it has 3 S at 2.24 to 2.30 Å and 2 Cu at 2.50 to 3.12 Å, where Zr had 6 S at 2.60 Å and 4 Cu at 3.11 Å (of which 2 Cu are now 3.42 to 4.02 Å away and 3 S are now 3.45 to 3.57 Å away), and lies 1.0 Å off the site. At a charge of −2, with one unpaired electron and 56% of the atoms' spin on four Cu and three S, it has 3 S at 2.23 to 2.30 Å and 2 Cu at 2.51 to 3.08 Å, where Zr had 6 S at 2.60 Å and 4 Cu at 3.11 Å (of which 2 Cu are now 3.42 to 3.98 Å away and 3 S are now 3.43 to 3.56 Å away), and lies 1.0 Å off the site. At a charge of −1, it has 4 S at 2.28 to 2.57 Å and 2 Cu at 2.79 Å, where Zr had 6 S at 2.60 Å and 4 Cu at 3.11 Å (of which 2 Cu are now 3.61 Å away and 2 S are now 3.40 Å away), and lies 0.7 Å off the site.", "The following capture's numbers are only for information, and aren't settled, since the energy of one of its two charges isn't. At a charge of −3 the defect can capture a hole from the valence-band top, which frees 0.40 eV. The atoms then move, by 1.0 amu^½ Å in mass-weighted distance, and give 0.20 eV to phonons, so the emission peaks at 0.20 eV. Of that relaxation, 0.15 eV is the correction for the cell's size, mostly for the ions' polarisation beyond it. The motion and its forces are only those within the cell. They relax too little within the cell for the phonons' energy to be told from noise, but by a classical estimate the band is 0.24 eV wide at half its height at 300 K. As it came, that energy is 23 meV, for a Huang–Rhys factor of 8.4, which is only for information. The two states' parabolas cross 0.05 eV up, which is the classical barrier to capture without light. Any error in HSE06's gap passes into these energies.", "Where Cu has a partly filled d or f shell, its levels are less sure, since r²SCAN misplaces such a shell. The spin isn't settled, since with two unpaired electrons the charge of −1 lies only about 0.12 eV higher than with none. Not every starting structure settled in the search for a distortion that traps a hole at a charge of −3, so a lower state at a charge of −2 may have been missed.", "These further numbers aren't settled. With a calculated band mass of 0.72 free-electron masses, a hydrogen-like model would bind the hole at a charge of 0 by roughly 0.02 eV.", "A separate search, for the crystal's doping limits, found this defect lower, with a formation energy at the valence-band top of 2.04 eV at a charge of −2. So which charges are stable isn't settled, nor is any level or energy that this undercuts.", "These numbers aren't settled, and are only for information. The charges that came out stable are 0, −1, −2 and −3. With the Fermi level at the valence-band top, the formation energy came out at 2.49 eV or less at a charge of 0 and 2.53 eV at −2. A bound isn't a run's energy, but that of the next charge with a weakly bound carrier added. Counted from the valence-band top, the runs put the level (−1/−2) at 0.02 eV and the level (−2/−3) at 0.40 eV. In mid-gap the formation energy came out at 1.80 eV."], "on_the_method": {"known_error": "This sort of defect wasn't checked systematically, but donors' levels deeper than 0.1 eV were 0.4 eV from measured ones on average, and anion vacancies' 0.6 eV; formation energies were 0.5 eV off for Schottky and Frenkel pairs, nearly all in halides, and a like calculation of neutral oxygen vacancies was 0.8 eV off."}}, "run_times": {"this_property": ["Our DFT code, r²SCAN single point (9 atoms, 60 k-points): 8 s on 4 vCPUs (Intel Xeon).", "Our DFT code, HSE06 single point with band energies, 2 runs (9 atoms, 108 k-points): 36 s (bands at 1 k-point) and 93 s (bands at 5 k-points) on 16 vCPUs.", "Our DFT code, HSE06 single point (9 atoms, 108 k-points): 43 s on 16 vCPUs (Intel Xeon).", "Our DFT code, r²SCAN single point with band energies (9 atoms, 108 k-points, bands at 4 k-points): 11 s on 4 vCPUs (Intel Xeon).", "Our DFT code, r²SCAN DFPT permittivity and Born charges with their ground state (9 atoms, 60 k-points): 48 s on 16 vCPUs (AMD EPYC).", "Our DFT code, r²SCAN DFPT Γ-point phonons with their ground state (9 atoms, 60 k-points): 7.0 min on 16 vCPUs (Intel Xeon).", "pydefect, finite-size charge corrections, 17 runs: 2 to 4 s each on 4 vCPUs, summing to 55 s.", "Its runs, timed or not, include those on the perfect crystal, and any on an element, but not those behind its hull of competing phases."]}}